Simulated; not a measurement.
{"formula": "YNb2Ir2", "space_group": "I4/mmm", "property": "Bader charges", "method": {"name": "r²SCAN, with Bader's analysis of the density", "program": "our DFT code", "known_error": "In our tests on over 100 crystals, our DFT code's and VASP's mean charges of an element differed by 0.01 e in the median, and by about 0.3 e at most, in perchlorates, where our DFT code's match a calculation with all the electrons."}, "notes": ["A Bader charge is not an oxidation state: in a salt it's usually smaller, and in an alloy it also counts how the atoms share the space.", "Our own script averages the atoms' charges, and gives any maximum of the density on a bond between two like atoms of a non-metal or metalloid to those atoms.", "Electrons between the atoms, as in an electride, count as an atom's unless the density has a maximum there.", "The values leave out spin–orbit coupling."], "structure": {"cell": {"a": 4.425, "c": 10.454}, "sites": [["Y", "2a", 0, 0, 0], ["Nb", "4d", 0, 0.5, 0.25], ["Ir", "4e", 0, 0, 0.3754]], "relaxed_in": "r²SCAN", "starting_structure": "a calculated one from the Alexandria database"}, "values": {"mean_charges_e": {"Y": 1.75, "Nb": 1.14, "Ir": -2.02}, "mean_basin_volumes_Å3": {"Y": 16.4, "Nb": 15.3, "Ir": 27.7}}, "ground_state": {"method": "r²SCAN", "program": "our DFT code", "energy_above_hull_meV_per_atom": 69, "magnetic_order": "none"}, "run_times": {"this_property": ["Our DFT code, r²SCAN single point with Bader charges (5 atoms, 864 k-points): 10 s on 4 vCPUs (AMD EPYC)."]}}